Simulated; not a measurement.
{"formula": "Hf2CuZn3", "space_group": "Fmmm", "property": "Bader charges", "method": {"name": "r²SCAN, with Bader's analysis of the density", "program": "our DFT code", "known_error": "In our tests on over 100 crystals, our DFT code's and VASP's mean charges of an element differed by 0.01 e in the median, and by about 0.3 e at most, in perchlorates, where our DFT code's match a calculation with all the electrons."}, "notes": ["Sites are numbered by element in the order of the structure's list, and are given only where an element's atoms differ by 0.05 e or more.", "A Bader charge is not an oxidation state: in a salt it's usually smaller, and in an alloy it also counts how the atoms share the space.", "Our own script averages the atoms' charges, and gives any maximum of the density on a bond between two like atoms of a non-metal or metalloid to those atoms.", "Electrons between the atoms, as in an electride, count as an atom's unless the density has a maximum there.", "The values leave out spin–orbit coupling."], "values": {"mean_charges_e": {"Hf": 1.41, "Cu": -0.83, "Zn": -0.66}, "charges_of_unlike_sites_e": {"Hf1": 1.44, "Hf2": 1.38}, "mean_basin_volumes_Å3": {"Hf": 15.2, "Cu": 16.5, "Zn": 16.6}}, "structure": {"cell": {"a": 6.166, "b": 8.513, "c": 14.751}, "sites": [["Hf", "8f", 0.25, 0.25, 0.25], ["Hf", "8g", 0.2467, 0, 0], ["Cu", "8i", 0, 0, 0.1668], ["Zn", "8i", 0, 0, 0.3325], ["Zn", "16m", 0, 0.2485, 0.0838]], "relaxed_in": "r²SCAN", "starting_structure": "a calculated one from the Alexandria database"}, "ground_state": {"method": "r²SCAN", "program": "our DFT code", "energy_above_hull_meV_per_atom": 43, "magnetic_order": "none"}, "run_times": {"this_property": ["Our DFT code, r²SCAN single point with Bader charges (12 atoms, 504 k-points): 48 s on 16 vCPUs (Intel Xeon)."]}}